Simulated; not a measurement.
{"formula": "Hg3MnS2F6", "space_group": "P-3m1", "property": "magnetocrystalline anisotropy and orbital moments", "method": {"name": "r²SCAN with spin–orbit coupling, in the projected form, by second variation", "program": "dft", "known_error": "On insulators with first-row d³ or high-spin d⁵ ions in our tests, it missed the measured anisotropy by up to 0.35 meV per magnetic atom. On eight of those in the DFT code, second variation missed by up to 0.13 meV, which was half of that crystal's measured value, and gave the wrong sign for one with a tiny anisotropy. r²SCAN has no unique form for spins that can tilt. On 60 random magnets with small cells, in the DFT code but with older PAW data and coarser k-meshes, the spin–orbit part in its multicollinear form, which we trust less, differed from the projected form's by a median of 21%, and had the other sign for 6. In the projected form, second variation came within 10% of self-consistent runs for 56 of the 58 of those that had both."}, "notes": ["These values belong to the calculated collinear order, which may well not be the real one, and another order would have others.", "The anisotropy is for 0 K, and includes the dipolar energy. We haven't tested the orbital moments against measurements.", "The remaining notes are on the crystal's structure and ground state.", "In our tests on five chlorides and bromides, the gap in r²SCAN with a U was up to 1.5 eV too narrow. We have tested no fluoride, whose gap may be several eV too narrow.", "r²SCAN+U+rVV10 can choose the wrong magnetic order, or give one to a crystal that really has none."], "caution": "Some of these results are doubtful; see the notes after them.", "structure": {"cell": {"a": 7.409, "c": 4.459}, "sites": [["Hg", "3e", 0.5, 0, 0], ["Mn", "1b", 0, 0, 0.5], ["S", "2d", "1/3", "2/3", 0.2255], ["F", "6i", 0.1168, 0.8832, 0.2721]], "relaxed_in": "r²SCAN+U+rVV10 (U = 1.7 eV on Mn)", "starting_structure": "a calculated one, made by putting other elements into a structure from the Materials Project or the Crystallography Open Database and relaxing it with the learned potential PET-OMat"}, "values": {"anisotropy_constant_MJ_per_m3": 0.0078, "anisotropy_energy_meV_per_magnetic_atom": 0.01, "easy_axis": "c", "direction_is_clear_of_the_known_error": false, "spin_magnetisation_T": 0.16, "orbital_moments_μB": {"spins along c": {"Mn": -0.016}, "spins along a": {"Mn": -0.016}}}, "ground_state": {"method": "r²SCAN+U+rVV10", "program": "dft", "energy_above_hull_meV_per_atom": 50, "magnetic_order": "ferromagnetic", "kind_of_order_is_decided_in_this_method": false}, "notes_on_the_results": {"notes": ["Spin–orbit coupling is added to the collinear state by second variation. In r²SCAN the spin moments within atomic spheres are Mn 2.44 μB. This calculation leaves out the U, so its moments and gap differ from the ground state's. Without spin–orbit coupling, and on a rough k-mesh, the gap is about 3.0 eV.", "The easy axis comes out as c. Spins at right angles to it, along a, cost 0.0103 meV per magnetic atom more, so K = 0.0078 MJ/m³, to within about 0.0009 from the k-points and their smearing. K is less than semilocal functionals usually miss by in an insulator, so which direction is easier isn't settled.", "In meV per magnetic atom, the energy along a less that along c is made of −0.0009 from spin–orbit coupling in second variation and +0.0112 from the dipolar fields between the atoms (without a sample's shape). Half the change in each element's spin–orbit energy is Hg −0.0226, Mn +0.0186, S +0.0020, F +0.0012. That splits what two elements cause together equally between them, and would add up to the first part if second order were exact.", "Orbital moments are means over a site's atoms, projected on orthogonalised (Löwdin) atomic orbitals, in second variation, and positive where parallel to the atom's spin.", "The anisotropy field 2|K|/M would be 0.119 T and the hardness 0.60, but no field, magnetic hardness or energy product is given as a value, since K's sign isn't settled.", "The elements' parts nearly cancel, so second variation may be far off a self-consistent result.", "The dipolar part is summed over the spin density of the run without spin–orbit coupling. It leaves out each atom's field on itself, taking an atom to be all the points that lie nearest to it. With touching spheres as the atoms, it would be +0.0133 meV per magnetic atom, in place of +0.0112.", "In its projected form, r²SCAN sees the spin density only along the direction that is being tested, so a tilt of the spins away from that direction has no exchange field.", "By the DFT code's own check, second variation's spin–orbit part may be off even in sign, through terms of higher order in the coupling or too coarse a k-mesh.", "The finest k-mesh has 360 points, with a smearing of 0.05 eV. The directions are compared by their free energies at that smearing. The PAW data and the cutoff, of 627 eV, are the defaults of the DFT code.", "The remaining notes are on the crystal's structure and ground state.", "The magnetic order is undecided, since the lowest states are too close to rank with confidence.", "The gap depends on the order: in r²SCAN+U+rVV10 and on the same k-points, another state, with opposed spins and no net moment, has a gap that is 0.13 eV wider."]}, "run_times": {"this_property": ["r²SCAN single point (12 atoms, 45 k-points, spin-polarised): 21 s on 4 vCPUs (Intel Xeon).", "NumPy and SciPy, dipolar sum over the spin density: 13 s on 4 vCPUs (Intel Xeon).", "r²SCAN single point with force-theorem magnetic anisotropy, continued from the converged state (12 atoms, 45 k-points, 360-point k-mesh for the non-self-consistent bands, spin-polarised): 3.4 min on 4 vCPUs (Intel Xeon).", "Together these used 16 vCPU-minutes."]}}